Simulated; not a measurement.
{"formula": "WS2", "space_group": "R3m", "property": "point defect", "of": {"defect": "P on S's site", "site": ["S", "3a", 0, 0, 0.4168]}, "method": {"name": "r²SCAN+rVV10 supercell at one k-point, searched from several starting structures in PBEsol, corrected for its size, and set against HSE06's band edges", "program": "VASP 6.6.1, with our DFT code for the band edges and the permittivity, and pydefect 0.10.1 for the correction", "known_error": "Twenty-four acceptors' levels were 0.26 eV from measured ones on average, and mostly too deep; formation energies were 0.5 eV off for Schottky and Frenkel pairs, nearly all in halides, and a like calculation of neutral oxygen vacancies was 0.8 eV off."}, "notes": ["Charges from +1 to −1 were calculated, in a supercell of 48 atoms whose images lie 9.6 Å apart. There, at one mean-value k-point, away from Γ, VASP relaxed seven defect structures with PBEsol, and then, with r²SCAN+rVV10, the best at each charge that the defect held. A relaxation stops, often at its first step in the second functional, once it is predicted to gain under 4 meV more in the first or 8 meV in the second, and that gain is counted. One that runs out of steps may have up to 50 meV left. The size correction (after Kumagai and Oba) uses a static permittivity of 5.5 to 13.4 by axis. Of two sites it is on the one that is lowest at a charge of −1, by 0.00 eV in PBEsol. Its other charges were started only there, and on another site its levels may differ.", "Only the nearest neighbours are listed, so longer bonds may be left out.", "The remaining notes are on the crystal's structure and ground state.", "The gap in r²SCAN+rVV10 is typically 20 to 30% too narrow, by our tests.", "With spin–orbit coupling a gap in r²SCAN+rVV10 is usually too narrow, so it needn't be nearer the real one than the gap without."], "caution": "Some of these results are doubtful; see the notes after them.", "structure": {"cell": {"a": 3.172, "c": 18.714}, "sites": [["W", "3a", 0, 0, 0], ["S", "3a", 0, 0, 0.2499], ["S", "3a", 0, 0, 0.4168]], "relaxed_in": "r²SCAN+rVV10", "starting_structure": "a measured one from the Crystallography Open Database"}, "values": {"host_band_gap_eV": 1.61, "stable_charges": [0, -1], "transition_levels": [{"charges": "0/-1", "above_valence_band_eV": 0.09, "below_conduction_band_eV": 1.51, "kind": "shallow acceptor"}], "formation_energy_with_fermi_level_at_valence_band_top_eV": {"0": 1.14, "-1": 1.23}, "formation_energy_with_fermi_level_in_mid_gap_eV": 0.43, "growth_for_these_energies": {"favours_the_defect": "most", "chemical_potentials_from_elements_at_0_K_eV": {"P": -0.38, "S": -1.12}, "in_equilibrium_with": ["solid WP₂ from our own calculations"]}}, "ground_state": {"method": "r²SCAN+rVV10", "program": "our DFT code", "energy_above_hull_meV_per_atom": 0, "magnetic_order": "none"}, "notes_on_the_results": {"notes": ["Aligned by the mean electrostatic potential, HSE06's valence-band top lies 0.23 eV below r²SCAN+rVV10's, and its conduction-band bottom 0.20 eV above r²SCAN+rVV10's, whose gap is 1.18 eV with the supercell's settings. These values leave out spin–orbit coupling, which narrows the ground state's gap by 0.13 eV. Unless it is said below, a deep level stays put while those edges move, so its depth changes by that edge's shift.", "The level (0/−1) is shallow: no deeper state of its hole was found by a search that began in PBEsol, and a hydrogen-like model with a calculated band mass of 0.67 free-electron masses binds it by roughly 0.092 eV.", "At a charge of −1, it has 3 W at 2.45 Å, where S had 3 W at 2.41 Å.", "With the Fermi level at the valence-band top, the formation energy is 1.99 eV at a charge of +1. By these runs that charge is never stable, and in a larger cell the defect may not keep it.", "With the Fermi level less than 0.38 eV below the conduction-band bottom its energy is below zero, so it would form until it had pushed the Fermi level back."]}, "run_times": {"this_property": ["Our DFT code, r²SCAN single point, 2 runs (3 atoms): 2 s (196 k-points) and 3 s (722 k-points) on 4 vCPUs (AMD EPYC).", "Our DFT code, r²SCAN single point with band energies, 3 runs (3 atoms): from 3 s (196 k-points, bands at 37 k-points) to 4 s (196 k-points, bands at 151 k-points) on 4 vCPUs (AMD EPYC), summing to 10 s.", "Our DFT code, HSE06 single point with band energies (3 atoms, 432 k-points, bands at 2 k-points): 15 s on 16 vCPUs (AMD EPYC).", "Our DFT code, r²SCAN DFPT Γ-point phonons, permittivity and Born charges with their ground state (3 atoms, 338 k-points, further k-points of its own for the field's response): 11 s on 4 vCPUs (AMD EPYC).", "pydefect, finite-size charge corrections, 7 runs: 2 s each on 4 vCPUs (AMD EPYC), summing to 14 s.", "Its runs, timed or not, include those on the perfect crystal, and any on an element, but not those behind its hull of competing phases."]}}